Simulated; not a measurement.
{"formula": "CoTe2", "space_group": "Pnnm", "property": "optical response and colour of a metal", "method": {"name": "r²SCAN", "program": "dft", "known_error": "In our tests on 21 metals, its reflectance near 633 nm missed the measured one by 4 percentage points in the median, but by 19 to 28 in copper, TiN and AuAl₂, and in an earlier test by 38 in VN."}, "notes": ["The spectrum is that of independent particles, without local fields or spin–orbit coupling. The free electrons' damping isn't calculated, but taken as 0.1 eV. The transitions between bands are smeared by 0.1 eV, and their lifetimes, which would smooth peaks and dips, are left out.", "A reflectance is a flat surface's at normal incidence, and the colour is that of its mirror reflection in daylight. They and ε are means over polarisations. The film is free-standing and has that mean ε, and the sunlight is AM1.5G. The sphere is far smaller than the wavelength, and a value for a range is a mean over photon energy.", "These are the figures of the magnetic order that is given, and can change much with that order. The plasma energy and colour can be far off if the moments are false.", "The lowest plasmon is taken as the first energy at which ε₁ rises through zero with an ε₂ under 2, or under 5 if that zero is sharp. The strongest peak of energy loss can lie far higher. Over 8 eV ε₁ often grazes zero, so the plasmon can be many eV wide, and another zero could have counted. Its energy hasn't been tested against measurement.", "The remaining notes are on the crystal's structure and ground state.", "r²SCAN can give a metal moments that are too large, or that the real one lacks, and can choose the wrong order."], "values": {"unscreened_plasma_energy_of_free_electrons_eV": 3.19, "least_unscreened_plasma_energy_over_polarisations_eV": 2.93, "polarisation_of_plasmon_and_onset": "along b", "lowest_plasmon_eV": 18.7, "interband_onset_eV": null, "reflectance_percent": {"450 nm": 44, "550 nm": 44, "633 nm": 47, "650 nm": 46}, "permittivity_at_633_nm": {"ε1": 7.5, "ε2": 18}, "interband_ε2": {"0.5 eV": 46, "0.75 eV": 32, "1 eV": 20, "1.25 eV": 15, "1.5 eV": 14, "2 eV": 18, "3 eV": 15, "5 eV": 6.2}, "colour_CIELAB": {"L*": 73, "a*": 1, "b*": 1, "C*": 2}, "sunlight_absorbed_by_an_opaque_piece_percent": 51, "daylight_through_a_10_nm_film_percent": 27, "width_of_hyperbolic_range_eV": 0.0, "absorption_of_a_small_sphere_in_water_um2_per_um3": {"400 to 700 nm": 12, "700 to 1350 nm": 7.0}, "mean_interband_ε2_from_800_to_2500_nm": 24}, "structure": {"cell": {"a": 5.329, "b": 6.396, "c": 3.938}, "sites": [["Co", "2a", 0, 0, 0], ["Te", "4g", 0.2197, 0.3657, 0]], "relaxed_in": "r²SCAN", "starting_structure": "a measured one from the Crystallography Open Database"}, "ground_state": {"method": "r²SCAN", "program": "dft", "energy_above_hull_meV_per_atom": 0, "magnetic_order": "ferromagnetic"}, "notes_on_the_results": {"notes": ["The free electrons' plasma energy is 3.19 eV (2.9 along a, 3.5 along b and 3.2 along c). The plasmon is given for light polarised along b, where the crystal conducts best. That polarisation's ε₁ first rises through zero at 1.10 eV, but with an ε₂ of 16 that is too damped to count as a plasmon. The lowest zero that is sharp, or has little loss, is the plasmon at 18.70 eV.", "Up to 8 eV, the mean ε₂ of the transitions between bands has a local peak of 18 at 2.0 eV. For light polarised along b, the ε₂ of the transitions between bands is already over 1 at 0.3 eV, the lowest energy that is looked at, so no onset is given. A clear window, in which it stays under 1 just above the plasmon, is looked for only where the plasmon lies under 5 eV.", "At 633 nm, by axis, ε is 7.2 + 25i along a, 9.4 + 16i along b and 5.9 + 14i along c. Depending on the polarisation, it reflects 53% along a, 44% along b and 42% along c, a contrast of 11 points.", "The absorption of a small sphere of it in water has no strong, clear peak between 0.5 and 5 eV, but rises to 73 μm² per μm³ by 5 eV. The sphere's plasmon needs ε₁ near −3.5 and a small ε₂.", "From 4.28 eV to 7.74 eV, ε₁ is negative for one polarisation and positive for another, and that is the widest of several such stretches. But to count as hyperbolic it has to be larger in size than ε₂ in both, and no such range is 0.05 eV wide. Within that stretch it comes nearest at 6.32 eV, where ε is −2.3 + 6.3i along a, 2.0 + 5.6i along b and 1.8 + 5.9i along c."]}, "run_times": {"this_property": ["r²SCAN single point with independent-particle optics (6 atoms, 672 k-points, 49 empty bands, spin-polarised): 33 min on 16 vCPUs (Intel Xeon)."]}}